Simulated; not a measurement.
{"formula": "Ra2CdRuO6", "space_group": "Fm-3m", "property": "electric field gradients and quadrupole couplings", "method": {"name": "r²SCAN", "program": "dft", "known_error": "In our tests on 74 crystals, none a known magnet or with a U, 83 quadrupole couplings lay typically 10% from the measured ones, but small ones can be far off, and in four salts with nearly degenerate d orbitals Fe's Mössbauer splittings were mostly 1.6 to 3 times too large."}, "notes": ["The gradients are for atoms at rest. Vzz is the tensor's principal value of largest size. A coupling is the size of eQVzz/h, for the isotope's tabulated quadrupole moment Q (Stone, IAEA, INDC(NDS)-0833, 2021).", "We haven't compared a gradient at Ra with measurement, so the known error doesn't cover it.", "The gradients are those of the magnetic state, whose order, uneven filling of the orbitals or slight distortion can give a site a gradient or an asymmetry that the structure's symmetry forbids. Where it makes a site's atoms differ, the largest is given. An NQR line leaves out the hyperfine field of that order, which would split it.", "The values leave out spin–orbit coupling.", "The remaining notes are on the crystal's structure and ground state.", "Nearly all the compounds of Ra from which the hull is built are copies of like elements' compounds, so a missing competing phase is likelier than usual.", "Without a U, r²SCAN can turn an insulating oxide or halide with moments into a metal.", "The magnetic orders were compared without spin–orbit coupling, which is strong on Ru, and can change which is lowest.", "r²SCAN can give a metal moments that are too large, or that the real one lacks, and can choose the wrong order."], "caution": "Some of these results are doubtful; see the notes after them.", "values": {"sites": {"Ra": {"Vzz_1e21_V_per_m2": -5.53, "asymmetry": 0.0}, "Cd": {"Vzz_1e21_V_per_m2": -0.55, "asymmetry": 0.01}, "Ru": {"Vzz_1e21_V_per_m2": -6.91, "asymmetry": 0.0, "isotope": "101Ru", "quadrupole_coupling_size_MHz": 76.9, "highest_NQR_line_MHz": 23.1}, "O": {"Vzz_1e21_V_per_m2": 7.12, "asymmetry": 0.34, "Vzz_axis": "along ⟨100⟩ (towards a neighbouring Ru)", "isotope": "17O", "quadrupole_coupling_size_MHz": 4.4, "highest_NQR_line_MHz": 1.29}}}, "structure": {"cell": {"a": 8.399}, "sites": [["Ra", "8c", 0.25, 0.25, 0.25], ["Cd", "4a", 0, 0, 0], ["Ru", "4b", 0.5, 0.5, 0.5], ["O", "24e", 0.2708, 0, 0]], "relaxed_in": "r²SCAN", "starting_structure": "a guess, made by putting other elements into another crystal's structure, with its cell estimated from like compounds, by learned potentials and a fit to DFT's volumes"}, "ground_state": {"method": "r²SCAN", "program": "dft", "energy_above_hull_meV_per_atom": 0, "magnetic_order": "antiferromagnetic", "kind_of_order_is_decided_in_this_method": false}, "notes_on_the_results": {"notes": ["By Löwdin's projections, O's p orbital along the axis of Vzz holds 1.56 electrons, and the two across it 1.69 each on average. These counts move charge from anions to cations, so they compare only between sites with like neighbours, and to about 0.03 electron. In our tests an imbalance of under 0.2 electron followed the gradient poorly.", "At Ra, Cd and Ru, a coarser mesh of k-points may change the gradient by up to a quarter, or by 0.04 × 10²¹ V/m² where it is small.", "The remaining notes are on the crystal's structure and ground state.", "The crystal's relaxation began in space group C2/m with 10 atoms in the primitive cell, and ended within 0.03 Å of the higher symmetry of space group Fm-3m.", "The magnetic order is undecided, since the lowest states are too close to rank with confidence."]}, "run_times": {"this_property": ["r²SCAN single point with electric field gradients, 2 runs (20 atoms, spin-polarised): 50 s (288 k-points) and 85 s (720 k-points) on 16 vCPUs (Intel Xeon).", "r²SCAN single point (20 atoms, 288 k-points, spin-polarised): 32 s on 16 vCPUs (AMD EPYC).", "Together these used 45 vCPU-minutes."]}}